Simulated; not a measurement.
{"formula": "CuN3", "space_group": "I4_1/amd", "property": "large polarons", "method": {"name": "r²SCAN+rVV10, by Fröhlich's model and Feynman's solution of it, from the band masses, the Born charges and the vibrations at Γ, with the response to a field in r²SCAN", "program": "dft", "known_error": "In our tests on six simple semiconductors and halides, the electrons' coupling lay within 20% of the value that follows from measurements in five (listed by Devreese, arXiv:cond-mat/0004497) and was half of it in CuCl (whose measured phonon we took from memory), and holes, edges of d or f bands and compounds of Pb, Bi or Po weren't tested."}, "notes": ["The remaining notes are on the crystal's structure and ground state.", "r²SCAN makes azides too stable beside N₂. So an azide can seem stable though the real one would release energy by giving off N₂."], "caution": "Some of these results are doubtful; see the notes after them.", "values": {"electron_frohlich_coupling": null, "electron_polaron_binding_meV": null, "electron_polaron_mass_m_e": null, "hole_frohlich_coupling": null, "hole_polaron_binding_meV": null, "hole_polaron_mass_m_e": null, "mean_longitudinal_polar_phonon_meV": null}, "structure": {"origin_choice": 2, "cell": {"a": 7.916, "c": 5.81}, "sites": [["Cu", "8c", 0, 0, 0], ["N", "8d", 0, 0, 0.5], ["N", "16h", 0, 0.0653, 0.6824]], "relaxed_in": "r²SCAN+rVV10", "starting_structure": "a calculated one from the Materials Project"}, "ground_state": {"method": "r²SCAN+rVV10", "program": "dft", "energy_above_hull_meV_per_atom": 598, "magnetic_order": "none"}, "notes_on_the_results": {"notes": ["A vibration at Γ is imaginary, at 138i cm⁻¹, so the crystal would distort. That vibration's kinetic energy is 78% N and 22% Cu. The model can't be solved with that vibration. ε∞, which doesn't depend on the vibrations, is 6.77.", "The remaining notes are on the crystal's structure and ground state.", "The crystal's relaxation began in space group I4_1/a with 16 atoms in the primitive cell, and ended within 0.03 Å of the higher symmetry of space group I4_1/amd.", "The crystal's strongest bonds, judged by their lengths, formed chains before its relaxation, and now form a three-dimensional network.", "At its size, the gap in r²SCAN+rVV10 is typically 20 to 40% too narrow, by our tests, and can be under half the real one."]}, "run_times": {"this_property": ["r²SCAN+rVV10 finite-difference Γ-point phonons with their ground state (16 atoms, 160 k-points): 6.0 min on 16 vCPUs (AMD EPYC).", "r²SCAN DFPT permittivity and Born charges with their ground state (16 atoms, 160 k-points, 896-point k-mesh for the field's response in a reduced basis): 6.6 min on 16 vCPUs (Intel Xeon).", "r²SCAN+rVV10 single point with band energies (16 atoms, 45 k-points, bands at 49 k-points): 4 s on 16 vCPUs (AMD EPYC).", "r²SCAN+rVV10 single point with band energies, 3 runs (16 atoms, 45 k-points): from 9 s (bands at 5 k-points) to 11 s (bands at 17 k-points) on 4 vCPUs (AMD EPYC), summing to 31 s.", "Together these used 3.4 vCPU-hours."]}}